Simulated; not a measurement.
{"formula": "Sc2Al2Ge2C", "space_group": "I4/mmm", "property": "optical response and colour of a metal", "method": {"name": "r²SCAN", "program": "dft", "known_error": "In our tests on 21 metals, its reflectance near 633 nm missed the measured one by 4 percentage points in the median, but by 19 to 28 in copper, TiN and AuAl₂, and in an earlier test by 38 in VN."}, "notes": ["The spectrum is that of independent particles, without local fields or spin–orbit coupling. The free electrons' damping isn't calculated, but taken as 0.1 eV. The transitions between bands are smeared by 0.1 eV, and their lifetimes, which would smooth peaks and dips, are left out.", "A reflectance is a flat surface's at normal incidence, and the colour is that of its mirror reflection in daylight. They and ε are means over polarisations. The film is free-standing and has that mean ε, and the sunlight is AM1.5G. The sphere is far smaller than the wavelength, and a value for a range is a mean over photon energy. The dip is the lowest clear local minimum from 390 to 750 nm, and its place is only rough.", "The lowest plasmon is taken as the first energy at which ε₁ rises through zero with an ε₂ under 2, or under 5 if that zero is sharp. The strongest peak of energy loss can lie far higher. Over 8 eV ε₁ often grazes zero, so the plasmon can be many eV wide, and another zero could have counted. Its energy hasn't been tested against measurement."], "values": {"unscreened_plasma_energy_of_free_electrons_eV": 2.7, "least_unscreened_plasma_energy_over_polarisations_eV": 2.51, "polarisation_of_plasmon_and_onset": "across c", "lowest_plasmon_eV": 16.72, "interband_onset_eV": null, "reflectance_percent": {"450 nm": 47, "550 nm": 51, "633 nm": 54, "650 nm": 54}, "permittivity_at_633_nm": {"ε1": 6.4, "ε2": 25}, "dip_in_reflectance": {"wavelength_nm": 440, "reflectance_percent": 47}, "interband_ε2": {"0.5 eV": 18, "0.75 eV": 22, "1 eV": 23, "1.25 eV": 22, "1.5 eV": 23, "2 eV": 25, "3 eV": 15, "5 eV": 9.4}, "colour_CIELAB": {"L*": 77, "a*": 0, "b*": 4, "C*": 4}, "sunlight_absorbed_by_an_opaque_piece_percent": 48, "daylight_through_a_10_nm_film_percent": 21, "width_of_hyperbolic_range_eV": 0.0, "absorption_of_a_small_sphere_in_water_um2_per_um3": {"400 to 700 nm": 13, "700 to 1350 nm": 4.0}, "mean_interband_ε2_from_800_to_2500_nm": 22}, "structure": {"cell": {"a": 4.005, "c": 14.063}, "sites": [["Sc", "4e", 0, 0, 0.1596], ["Al", "4c", 0, 0.5, 0], ["Ge", "4e", 0, 0, 0.3609], ["C", "2a", 0, 0, 0]], "relaxed_in": "r²SCAN", "starting_structure": "a calculated one from the Alexandria database"}, "ground_state": {"method": "r²SCAN", "program": "dft", "energy_above_hull_meV_per_atom": 36, "magnetic_order": "none"}, "notes_on_the_results": {"notes": ["The free electrons' plasma energy is 2.70 eV (2.8 across c and 2.5 along c). The plasmon is given for light polarised across c, where the crystal conducts best. That polarisation's ε₁ first rises through zero at 0.50 eV, but with an ε₂ of 30 that is too damped to count as a plasmon. The lowest zero that is sharp, or has little loss, is the plasmon at 16.72 eV.", "Up to 8 eV, the mean ε₂ of the transitions between bands has local peaks of 27 at 1.8 eV and 11 at 5.6 eV. For light polarised across c, the ε₂ of the transitions between bands is already over 1 at 0.3 eV, the lowest energy that is looked at, so no onset is given. A clear window, in which it stays under 1 just above the plasmon, is looked for only where the plasmon lies under 5 eV.", "At 633 nm, depending on the polarisation, it reflects 52% across c and 58% along c, a contrast of 6 points.", "The absorption of a small sphere of it in water has no strong, clear peak between 0.5 and 5 eV, but rises to 51 μm² per μm³ by 5 eV. The sphere's plasmon needs ε₁ near −3.5 and a small ε₂.", "From 2.42 eV to 3.42 eV, ε₁ is negative for one polarisation and positive for another, and that is the widest of several such stretches. But to count as hyperbolic it has to be larger in size than ε₂ in both, and no such range is 0.05 eV wide. Within that stretch it comes nearest at 2.65 eV, where ε is 3.6 + 14i across c and −4.7 + 19i along c."]}, "run_times": {"this_property": ["r²SCAN single point with independent-particle optics (7 atoms, 512 k-points, 77 bands, k·p interpolation between the k-points): 43 s on 4 vCPUs (AMD EPYC)."]}}